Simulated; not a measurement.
{"formula": "Sr2TiO3F2", "space_group": "P4/nmm", "property": "point defect", "of": {"defect": "Li on Sr's site", "site": ["Sr", "2c", 0.25, 0.25, 0.3966]}, "method": {"name": "r²SCAN supercell at one k-point, searched from several starting structures in PBEsol, corrected for its size, and set against HSE06's band edges", "program": "VASP 6.6.1, with our DFT code for the band edges and the permittivity, and pydefect 0.10.1 for the correction", "known_error": "Twenty-four acceptors' levels were 0.26 eV from measured ones on average, and mostly too deep; formation energies were 0.5 eV off for Schottky and Frenkel pairs, nearly all in halides, and a like calculation of neutral oxygen vacancies was 0.8 eV off."}, "notes": ["Charges from +1 to −1 were calculated, in a supercell of 128 atoms whose images lie 10.7 Å apart. There, at one mean-value k-point, away from Γ, VASP relaxed nine defect structures with PBEsol, and then, with r²SCAN, the best at each charge that the defect held. A relaxation stops, often at its first step in the second functional, once it is predicted to gain under 4 meV more in the first or 8 meV in the second, and that gain is counted. One that runs out of steps may have up to 50 meV left. The size correction (after Kumagai and Oba) uses a static permittivity of 10 to 22 by axis. Of two sites it is on the one that is lowest at a charge of −1, by 0.48 eV in PBEsol. Its other charges were started only there, and on another site its levels may differ.", "Only the nearest neighbours are listed, so longer bonds may be left out. In such a compound of Ti, HSE06's gap may be too wide as well as too narrow, and the levels' depths err with it. The edges' error also passes into the formation energies of charged states, and of those with a shallow or localised carrier.", "The remaining notes are on the crystal's structure and ground state.", "The gap in r²SCAN is typically 20 to 30% too narrow, by our tests."], "caution": "Some of these results are doubtful; see the notes after them.", "structure": {"origin_choice": 2, "cell": {"a": 3.778, "c": 15.694}, "sites": [["Sr", "2c", 0.25, 0.25, 0.0967], ["Sr", "2c", 0.25, 0.25, 0.3966], ["Ti", "2c", 0.25, 0.25, 0.7372], ["O", "2c", 0.25, 0.25, 0.8484], ["O", "4f", 0.75, 0.25, 0.2948], ["F", "2a", 0.75, 0.25, 0], ["F", "2c", 0.25, 0.25, 0.5566]], "relaxed_in": "r²SCAN", "starting_structure": "a calculated one from the Materials Cloud three-dimensional crystals database, as copied in the data set Massive Atomic Diversity"}, "values": {"host_band_gap_eV": 3.96, "stable_charges": [0, -1], "further_charges_may_be_stable": true, "transition_levels": [{"charges": "0/-1", "above_valence_band_eV": null, "below_conduction_band_eV": null}], "formation_energy_with_fermi_level_at_valence_band_top_eV": {"0": null, "-1": 1.36}, "formation_energy_with_fermi_level_in_mid_gap_eV": -0.62, "growth_for_these_energies": {"favours_the_defect": "most", "chemical_potentials_from_elements_at_0_K_eV": {"Li": -3.05, "Sr": -6.13}, "in_equilibrium_with": ["the phases into which the crystal would decompose, in its place", "O₂ gas at 1000 K and 1 bar", "solid SrF₂ from the Materials Project", "solid SrTiO₃ from the Materials Project", "solid LiF from the Materials Project", "solid Li₂SrTi₆O₁₄"]}}, "ground_state": {"method": "r²SCAN", "program": "our DFT code", "energy_above_hull_meV_per_atom": 75, "magnetic_order": "none"}, "notes_on_the_results": {"notes": ["Aligned by the mean electrostatic potential, HSE06's valence-band top lies 0.73 eV below r²SCAN's, and its conduction-band bottom 0.52 eV above r²SCAN's, whose gap is 2.70 eV with the supercell's settings. Unless it is said below, a deep level stays put while those edges move, so its depth changes by that edge's shift.", "The level (0/−1) isn't settled: at a charge of 0, the search for a trapped hole found only one that has at most a quarter of its orbital on any one atom, and whose depth this method can't give. Such a carrier can still be a small polaron that one atom shares with its neighbours. By r²SCAN or r²SCAN+rVV10, with the self-interaction taken out, most that we examined had over two thirds of their orbital on seven atoms. It isn't known whether the defect can turn positive.", "At a charge of −1, it has 4 O at 1.93 Å, where Sr had 4 O at 2.47 Å and 5 F at 2.51 to 2.77 Å (of which 5 F are now 3.46 to 3.90 Å away), and lies 1.1 Å off the site.", "These energies put the crystal 75 meV per atom above its competing phases of other formulas, so it is taken as level with them, which narrows the chemical potentials' range or fixes them.", "These further numbers aren't settled. A state at a charge of 0 isn't counted, since a carrier might trap itself more deeply. If it is counted, then by r²SCAN's own states, at +1, 0 and −1, (0/−1) lies 0.08 eV inside the valence band. A carrier in a wide orbital is counted from its band edge there, and moves with it from r²SCAN to HSE06. The energy of a hole in a wide orbital depends on the cell. At its one k-point, the perfect crystal's highest filled level lies 0.16 eV below the valence-band top. At a charge of 0 the search for a trapped hole found one that is bound by 0.57 eV, but only 17% of it lies on its leading atom. The distortion that traps the hole costs 0.63 eV, so that its light would peak at 2.76 eV.", "These numbers aren't settled, and are only for information. With the Fermi level at the valence-band top, the formation energy came out at 1.28 eV or less at a charge of 0. A bound isn't a run's energy, but that of the next charge with a weakly bound carrier added.", "With the Fermi level at the valence-band top, the formation energy is 1.73 eV at a charge of +1. By these runs that charge is never stable, and in a larger cell the defect may not keep it.", "F₂ and O₂ are taken as no richer than at 1000 K and 1 bar, and all else is at 0 K. With the Fermi level less than 2.60 eV below the conduction-band bottom its energy is below zero, so it would form until it had pushed the Fermi level back. No growth is in equilibrium with so unstable a crystal. Its own atoms' chemical potentials are on average 0.07 eV higher than those that are used, and one element's may be many times that, which would shift the formation energies, but not the levels."]}, "run_times": {"this_property": ["Our DFT code, r²SCAN single point (16 atoms, 36 k-points): 7 s on 4 vCPUs (AMD EPYC).", "Our DFT code, HSE06 single point with band energies (16 atoms, 36 k-points, bands at 2 k-points): 45 s on 16 vCPUs (AMD EPYC).", "Our DFT code, r²SCAN single point with band energies (16 atoms, 98 k-points, bands at 4 k-points): 12 s on 4 vCPUs (AMD EPYC).", "Our DFT code, r²SCAN DFPT Γ-point phonons, permittivity and Born charges with their ground state (16 atoms, 36 k-points, further k-points of its own for the field's response): 26 s on 16 vCPUs (AMD EPYC).", "pydefect, finite-size charge corrections, 16 runs: 2 to 5 s each on 4 vCPUs, summing to 48 s.", "Its runs, timed or not, include those on the perfect crystal, and any on an element, but not those behind its hull of competing phases."]}}